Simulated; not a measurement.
{"formula": "KCeAgTe4", "space_group": "Pmmn", "property": "orbital make-up of the electronic states", "method": {"name": "r²SCAN+rVV10, with Löwdin's projections of the states", "program": "our DFT code", "known_error": "In our tests on 61 crystals, our DFT code and VASP agreed within 0.05 eV on a centre and 1 point on a share nine times in ten, but another choice of orbitals often changes a share by 10 to 60% of itself, and typically moves a centre by 0.1 eV, or by 0.3 for an early metal's d and 0.7 for a metal's p."}, "notes": ["Our DFT code projects the states on free atoms' orbitals, made orthogonal by Löwdin's method, and our own script averages over energy, so counts and shares are approximate.", "A shell's centre is the mean energy of the middle 80% of its filled states, over all its element's atoms, and its marks are the means around their 10% and 90% points. Its count includes its share of the bonds, so a formally empty shell has one too.", "Energies are from the Fermi level, and states are counted down to −12 eV, or −17 for K 3p, Ce 5d, Te 5s and Te 5p. A shell may have gaps between its marks, so its centre is a mean and needn't be a level. Weight in a distant band can pull a mark far out, and the centre too.", "Densities of states are of both spins, and are converged to about 5%, except beside narrow peaks and in dips. Those at the Fermi level are averaged over about 0.1 eV, so beside a steep edge they take in its tail.", "The empty d shell of K isn't projected on, though those of Ca, Sr and Ba are. So the other atoms' figures take in part of that weight, and can read up to about a fifth higher than they would beside one of those three.", "The rest of the states lies in shells that aren't named, such as most elements' outer s, or in no orbital, as between the atoms. Most metals' empty p shells aren't projected on, so their neighbours' counts and shares take in part of that weight.", "The d shell of Ce is wide enough to take in part of the neighbours' states, so its weight in the filled states and at the Fermi level can be too high.", "These states are calculated without spin–orbit coupling, which would split Ce 4f and Te 5p.", "The remaining notes are on the crystal's structure and ground state.", "r²SCAN leaves the 4f electron of trivalent Ce at the Fermi level, which can make an insulator a metal. A partly filled 4f shell has several states in r²SCAN, and a calculation can end in one that is up to 0.1 eV per atom above the lowest.", "r²SCAN+rVV10 can give a metal moments that are too large, or that the real one lacks, and can choose the wrong order."], "caution": "The crystal's structure or ground state is in some doubt; see the notes after the results.", "structure": {"origin_choice": 2, "cell": {"a": 4.436, "b": 4.491, "c": 21.491}, "sites": [["K", "2a", 0.25, 0.25, 0.1497], ["Ag", "2b", 0.25, 0.75, 0.9996], ["Ce", "2a", 0.25, 0.25, 0.5968], ["Te", "2a", 0.25, 0.25, 0.4442], ["Te", "2a", 0.25, 0.25, 0.9172], ["Te", "2b", 0.25, 0.75, 0.2862], ["Te", "2b", 0.25, 0.75, 0.7132]], "relaxed_in": "r²SCAN+rVV10", "starting_structure": "a calculated one from the Alexandria database"}, "values": {"filled_shells": {"K 3p": {"electrons_per_atom": 6.0, "centre_eV": -14.13, "lower_mark_eV": -14.2, "upper_mark_eV": -14.1}, "Ag 4d": {"electrons_per_atom": 9.9, "centre_eV": -3.93, "lower_mark_eV": -4.7, "upper_mark_eV": -2.4}, "Ce 5d": {"electrons_per_atom": 2.0, "centre_eV": null, "lower_mark_eV": null, "upper_mark_eV": -1.5}, "Ce 4f": {"electrons_per_atom": 1.2, "centre_eV": -0.5, "lower_mark_eV": -1.9, "upper_mark_eV": -0.1}, "Te 5s": {"electrons_per_atom": 1.8, "centre_eV": -11.08, "lower_mark_eV": -12.6, "upper_mark_eV": -8.2}, "Te 5p": {"electrons_per_atom": 4.4, "centre_eV": -2.65, "lower_mark_eV": -4.8, "upper_mark_eV": -0.8}}, "states_at_the_fermi_level_per_eV_per_atom": 0.32, "mean_states_per_eV_per_atom_in_ranges_from_the_fermi_level": {"−1.5 to 0 eV": 0.61, "−0.3 to 0 eV": 0.56, "0 to 0.3 eV": 0.28, "0 to 1.5 eV": 0.73}, "shares_at_the_fermi_level_percent": {"Te 5p": 62, "Ce 4f": 24, "Ag 4d": 8, "Te 5s": 2, "Ce 5d": 2, "the rest": 3}, "states_at_the_fermi_level_per_eV_per_atom_of_its_element": {"Ag 4d": 0.17, "Ce 5d": 0.034, "Ce 4f": 0.54, "Te 5s": 0.011, "Te 5p": 0.35}}, "ground_state": {"method": "r²SCAN+rVV10", "program": "our DFT code", "energy_above_hull_meV_per_atom": 0, "magnetic_order": "antiferromagnetic", "kind_of_order_is_decided_in_this_method": false}, "notes_on_the_results": {"notes": ["Part of Ce 5d lies far down, among the s bands, which pull its lower mark down to −9.9 eV, and can pull its centre too, which comes out at −3.28 eV, so neither is given as a value.", "Within 1.5 eV of the Fermi level the density of states, per eV and atom and averaged over about 0.1 eV, is highest (2.64) at the upper end of that range. Within 1.5 eV of the Fermi level it is lowest (0.23) at +0.45 eV.", "The remaining notes are on the crystal's structure and ground state.", "The crystal's structure is within 0.1 Å of space group P4/nmm.", "The crystal's relaxation began in space group Pmn2_1 with 14 atoms in the primitive cell, and ended within 0.03 Å of the higher symmetry of space group Pmmn.", "The magnetic order is undecided, since the states that were compared may fill their orbitals differently.", "Spin–orbit coupling takes the ground state's density of states at the Fermi level from 0.32 to 0.17 per eV per atom."]}, "run_times": {"this_property": ["Our DFT code, r²SCAN+rVV10 single point with density of states (28 atoms, 192 k-points, 675-point k-mesh for the density of states, spin-polarised): 8.9 min on 16 vCPUs (Intel Xeon)."]}}